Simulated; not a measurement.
{"material": "amorphous Si₇₅Zr₁₈Al₇ oxynitride with 50% N", "family": "silicate glasses and oxynitrides", "design": {"base": "Si", "second": "Zr", "second_percent": 18, "third": "Al", "third_percent": 7, "fourth": null, "fourth_percent": 0, "nitrogen": 50}, "nominal_atomic_percent": {"Al": 2.72, "N": 30.56, "O": 30.56, "Si": 29.16, "Zr": 7.0}, "method": "One cell of this glass, which learned potentials quenched from the melt and DFT then relaxed. One cell's values scatter about the glass's. Springs kept the hot anions from pairing. So fast a quench leaves more disorder than a real glass has, and the composition may really crystallise or unmix. VASP then calculated the cells in r²SCAN+rVV10 at one k-point, without spin. A cell counts as relaxed if no force is over 0.15 eV/Å. A learned potential proposes how the ions follow a strain or a field, and directions in which it slides are pinned. That can leave one cell's modulus a fifth too high. The moduli are Voigt's averages, an upper bound. Neighbours are counted within 1.32 times the cation's usual distance to its three nearest anions, and their means are over the cations. The mean bond length averages each kind of bond's median. The formation energy is from the elements' crystals and molecules, whose runs had their own cutoff and k-meshes, with no correction. The electrons' responses are plain r²SCAN's. The spectrum is of independent electrons on a finer mesh, with the empty bands raised by HSE06's shift. Tauc's line is fitted where α is 30,000 to 200,000 per cm, and no gap is given where it ends well below the cells' lowest transitions. The index is at 633 nm, from ε∞ in a finite field, with that spectrum's dispersion.", "check_against_measurements": {"summary": "Against measurements on dense films and bulk glasses of oxides and oxynitrides, this method's mean error, and its root-mean-square error in a change, were: density 1% low and 5% (45 cases); Young's modulus 18% low and 21% (29 cases); index 1% high and 3% (34 cases); dielectric constant κ 3% low and 37% (76 cases); Tauc gap 13% low and 23% (31 cases, and 1 with no value). Over amorphous materials of all sorts, they were 1% high and 2% for 50 bond lengths, and 1% high and 13% for 53 coordination numbers. No formation energy or thermal conductivity was compared.", "properties": {"density": {"bar": "met", "least_change_taken_as_resolved": "12%"}, "Young's modulus": {"bar": "missed, with an error in a change of 21% (23% among films), against a bar of 11% and 64% for predicting no change", "least_change_taken_as_resolved": "26%"}, "refractive index": {"bar": "missed, with an error in a change of 4.1% among films, against a bar of 3.5% and 19% for predicting no change", "least_change_taken_as_resolved": "7%"}, "dielectric constant κ": {"bar": "missed, with an error in a change of 37% (45% among films), against a bar of 15% and 90% for predicting no change", "least_change_taken_as_resolved": "45%"}, "Tauc gap": {"bar": "missed, with an error in a change of 23%, against a bar of 9% and 39% for predicting no change", "least_change_taken_as_resolved": "26%"}, "mean bond length": {"bar": "missed, with an error in a change of 2.7% among films, against a bar of 2% and 22% for predicting no change", "least_change_taken_as_resolved": "4%"}, "mean coordination number": {"bar": "missed, with an error in a change of 13% (15% among films), against a bar of 10% and 69% for predicting no change", "least_change_taken_as_resolved": "17%"}}}, "atoms_in_the_cell": {"Al": 3, "N": 31, "O": 30, "Si": 29, "Zr": 7}, "density_g_per_cm3": 3.383, "youngs_modulus_gpa": 152.556, "mean_coordination": 4.333, "mean_bond_length_angstrom": 1.826, "formation_energy_ev_per_atom": -2.041, "static_dielectric_constant": 8.649, "refractive_index": 1.938, "tauc_gap_ev": 3.605, "bulk_modulus_gpa": 95.584, "shear_modulus_gpa": 61.814, "electronic_dielectric_constant": 3.635, "hse06_gap_between_levels_at_gamma_ev": 3.982, "failures": [], "structure_from_the_learned_potential": {"cubic_cell_side_angstrom": 10.658, "positions_angstrom": {"Al": [[8.235, 10.304, 10.564], [2.519, 4.442, 8.172], [1.392, 0.642, 4.216]], "N": [[4.16, 6.887, 5.975], [9.462, 9.182, 0.746], [7.654, 1.151, 9.382], [7.086, 8.076, 1.661], [3.325, 6.073, 8.516], [6.325, 2.208, 1.974], [3.789, 0.362, 1.505], [0.165, 0.011, 2.895], [7.117, 3.547, 0.111], [5.838, 10.301, 3.361], [6.112, 7.601, 4.18], [1.306, 2.698, 4.093], [8.493, 9.101, 3.476], [9.57, 0.947, 0.419], [4.186, 3.881, 3.318], [9.754, 3.491, 5.884], [5.97, 2.135, 4.637], [10.026, 6.994, 2.304], [1.79, 3.432, 9.543], [3.647, 8.586, 3.297], [8.281, 1.138, 3.224], [6.325, 7.956, 7.14], [9.728, 3.306, 10.29], [1.753, 4.431, 6.589], [4.247, 3.602, 8.672], [6.163, 5.144, 5.235], [9.915, 1.479, 7.912], [3.31, 0.804, 3.988], [5.536, 0.208, 7.482], [0.24, 5.266, 4.66], [8.178, 10.005, 7.442]], "O": [[4.071, 3.042, 0.611], [8.505, 6.395, 4.456], [1.34, 2.538, 1.274], [7.239, 8.762, 9.638], [9.759, 0.294, 5.358], [8.311, 3.756, 8.165], [0.112, 9.476, 7.276], [6.56, 10.422, 0.594], [8.99, 7.591, 8.076], [4.563, 9.448, 5.619], [4.318, 6.31, 1.902], [2.418, 6.284, 3.661], [9.526, 3.663, 2.963], [1.297, 10.191, 0.316], [7.568, 1.836, 6.698], [1.931, 7.44, 1.326], [6.934, 5.22, 2.672], [4.096, 3.272, 5.814], [4.682, 8.649, 0.084], [1.738, 7.612, 6.796], [3.628, 1.147, 9.604], [5.379, 5.571, 10.358], [1.65, 9.969, 5.342], [10.62, 7.913, 4.959], [8.571, 5.76, 9.824], [0.142, 7.001, 10.086], [5.94, 5.478, 7.833], [3.799, 8.748, 8.015], [0.75, 5.036, 0.961], [10.364, 5.558, 7.783]], "Si": [[6.807, 8.866, 3.234], [9.38, 1.714, 9.559], [0.879, 8.745, 6.021], [10.452, 3.572, 4.265], [9.7, 10.637, 6.99], [8.847, 8.241, 1.967], [8.896, 2.701, 7.076], [3.324, 2.762, 9.775], [5.745, 6.336, 6.498], [4.516, 8.041, 4.7], [0.15, 4.812, 6.403], [6.973, 6.066, 4.04], [8.3, 4.174, 9.745], [3.083, 7.137, 2.469], [6.238, 8.786, 0.359], [0.524, 6.644, 1.002], [3.189, 7.293, 7.397], [9.323, 10.592, 3.765], [10.604, 10.415, 1.188], [6.611, 1.224, 3.329], [9.744, 6.49, 8.963], [10.071, 6.667, 4.043], [5.13, 9.247, 7.164], [7.136, 0.678, 7.772], [4.102, 10.253, 2.997], [4.773, 5.209, 8.937], [5.261, 3.716, 4.689], [0.742, 3.595, 0.188], [7.683, 8.486, 8.022]], "Zr": [[3.013, 2.3, 2.394], [5.414, 4.684, 1.489], [8.497, 2.604, 1.67], [2.469, 4.547, 4.683], [5.887, 1.773, 0.084], [3.186, 10.058, 10.526], [4.539, 1.242, 5.701]]}}, "structure_relaxed_by_dft": {"cubic_cell_side_angstrom": 10.631, "positions_angstrom": {"Al": [[8.218, 10.271, 10.528], [2.521, 4.448, 8.173], [1.384, 0.647, 4.207]], "N": [[4.135, 6.866, 5.957], [9.447, 9.154, 0.74], [7.621, 1.146, 9.361], [7.079, 8.036, 1.659], [3.319, 6.081, 8.528], [6.306, 2.194, 1.983], [3.822, 0.374, 1.467], [0.173, 0.007, 2.882], [7.074, 3.534, 0.13], [5.829, 10.265, 3.346], [6.095, 7.572, 4.172], [1.312, 2.689, 4.097], [8.478, 9.083, 3.463], [9.539, 0.943, 0.414], [4.18, 3.865, 3.312], [9.735, 3.488, 5.877], [5.935, 2.097, 4.652], [10.021, 6.971, 2.304], [1.773, 3.41, 9.513], [3.642, 8.56, 3.263], [8.267, 1.153, 3.241], [6.301, 7.946, 7.111], [9.683, 3.318, 10.284], [1.765, 4.433, 6.587], [4.24, 3.617, 8.673], [6.146, 5.121, 5.219], [9.887, 1.486, 7.901], [3.288, 0.786, 3.946], [5.508, 0.216, 7.455], [0.248, 5.253, 4.661], [8.151, 9.988, 7.414]], "O": [[4.046, 3.026, 0.617], [8.491, 6.39, 4.451], [1.312, 2.51, 1.269], [7.229, 8.732, 9.604], [9.755, 0.304, 5.345], [8.279, 3.749, 8.157], [0.11, 9.463, 7.272], [6.545, 10.37, 0.594], [8.968, 7.561, 8.021], [4.539, 9.425, 5.591], [4.32, 6.285, 1.888], [2.399, 6.272, 3.631], [9.51, 3.677, 2.952], [1.304, 10.177, 0.3], [7.553, 1.838, 6.676], [1.939, 7.431, 1.29], [6.939, 5.192, 2.666], [4.068, 3.26, 5.804], [4.67, 8.604, 0.079], [1.716, 7.591, 6.796], [3.645, 1.141, 9.564], [5.414, 5.595, 10.335], [1.663, 9.954, 5.343], [10.591, 7.908, 4.951], [8.521, 5.766, 9.807], [0.128, 6.984, 10.063], [5.925, 5.471, 7.81], [3.773, 8.744, 7.987], [0.782, 5.023, 0.961], [10.341, 5.527, 7.787]], "Si": [[6.796, 8.836, 3.225], [9.339, 1.724, 9.541], [0.876, 8.733, 6.015], [10.433, 3.562, 4.257], [9.676, 10.627, 6.979], [8.835, 8.212, 1.96], [8.873, 2.705, 7.061], [3.313, 2.753, 9.748], [5.727, 6.32, 6.472], [4.496, 8.014, 4.674], [0.16, 4.8, 6.4], [6.962, 6.044, 4.032], [8.243, 4.18, 9.734], [3.082, 7.118, 2.44], [6.229, 8.726, 0.356], [0.529, 6.628, 1.0], [3.172, 7.273, 7.388], [9.31, 10.568, 3.756], [10.583, 10.389, 1.177], [6.593, 1.213, 3.341], [9.705, 6.477, 8.941], [10.059, 6.648, 4.04], [5.108, 9.231, 7.138], [7.105, 0.686, 7.75], [4.101, 10.224, 2.962], [4.773, 5.22, 8.934], [5.254, 3.688, 4.679], [0.728, 3.583, 0.186], [7.665, 8.466, 7.986]], "Zr": [[2.997, 2.3, 2.381], [5.427, 4.66, 1.477], [8.476, 2.604, 1.675], [2.48, 4.553, 4.682], [5.845, 1.723, 0.105], [3.19, 10.015, 10.464], [4.472, 1.226, 5.691]]}}, "run_times": ["melt and quench on the learned potential PET-MAD-S 1.6 (with VASP's single points, to correct its pressure), 6 runs (98 to 103 atoms): 6,347 to 6,749 s each on 4 vCPUs (AMD EPYC).", "r²SCAN+rVV10 relaxation in VASP, 6 runs (98 to 103 atoms): 183 to 300 s each on 16 vCPUs (AMD EPYC, Intel Xeon).", "r²SCAN response to a field in VASP, 4 runs (98 to 103 atoms): 669 to 1,066 s each on 16 vCPUs (AMD EPYC, Intel Xeon).", "r²SCAN+rVV10 force constants in VASP, 4 runs (98 to 103 atoms): 310 to 477 s each on 16 vCPUs (AMD EPYC, Intel Xeon).", "r²SCAN+rVV10 elastic constants in VASP, 6 runs (98 to 103 atoms): 451 to 925 s each on 16 vCPUs (AMD EPYC, Intel Xeon).", "HSE06 levels in VASP, 4 runs (98 to 103 atoms): 91 to 115 s each on 16 vCPUs (AMD EPYC, Intel Xeon).", "r²SCAN optical spectrum in VASP, 4 runs (98 to 103 atoms): 283 to 577 s each on 16 vCPUs (Intel Xeon)."]}